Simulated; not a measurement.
{"formula": "C5H12N8O8", "space_group": "I-4", "property": "relaxed structure and formation energy", "method": {"name": "r²SCAN+rVV10", "program": "dft", "known_error": "On molecular and organic crystals with hydrogen in our tests, none with a Hubbard U, it put 14 formation energies 0.1 eV per atom below their measured enthalpies, and made volumes 5% too small, on average. Its competing phases and elements may have used any of our builds. Put on one zero, their energies agreed within 0.13 meV per atom in nine of ten, but about one magnetic run in fifty ended in another state."}, "notes": ["The hull is built from a list of measured and predicted phases of these elements, in the same method. Most of those were relaxed by a learned potential and then loosely by DFT, which in a few left the potential's cell as it was.", "The formation energy leaves out zero-point energy, which matters with so much hydrogen, and in our tests those of compounds rich in N–H bonds lay 0.06 to 0.19 eV per atom below their measured enthalpies.", "The cohesive energy is relative to free atoms, and not to free molecules.", "An organic compound can lie far above the hull and still keep, since its bonds change only over high barriers.", "The groups are judged by their atoms' distances, and leave out bonds to metals.", "A label such as C1 counts that element's sites, in the structure's order.", "The formation energy is relative to graphite, H₂ molecules, O₂ molecules and N₂ molecules.", "Our list of phases has no other structure of this formula, so none was compared.", "In a crystal of molecules, the gap in r²SCAN+rVV10 was typically 35 to 45% narrower than by G₀W₀ in our tests."], "structure": {"cell": {"a": 9.562, "c": 5.993}, "sites": [["C", "2a", 0, 0, 0], ["C", "8g", 0.0188, 0.1265, 0.1557], ["H", "8g", 0.0486, 0.6829, 0.9879], ["H", "8g", 0.0728, 0.8646, 0.2635], ["H", "8g", 0.1099, 0.1118, 0.2628], ["O", "8g", 0.0593, 0.6581, 0.5638], ["O", "8g", 0.2352, 0.2461, 0.5556], ["N", "8g", 0.0337, 0.2599, 0.0438], ["N", "8g", 0.1573, 0.3206, 0.0101]], "relaxed_in": "r²SCAN+rVV10", "before_relaxation": {"source": "a measured one from the Crystallography Open Database", "space_group": "I-4", "cell": {"a": 9.654, "c": 6.328}, "sites": [["C", "2a", 0, 0, 0], ["C", "8g", 0.019, 0.1258, 0.1472], ["H", "8g", 0.0387, 0.7026, 0.987], ["H", "8g", 0.0604, 0.8685, 0.2408], ["H", "8g", 0.1004, 0.1107, 0.234], ["O", "8g", 0.0618, 0.6567, 0.5577], ["O", "8g", 0.2371, 0.245, 0.5593], ["N", "8g", 0.034, 0.258, 0.0375], ["N", "8g", 0.1565, 0.3197, 0.0127]]}}, "values": {"formation_energy_eV_per_atom": -0.193, "energy_above_hull_meV_per_atom": 570, "cohesive_energy_eV_per_atom": 4.06, "band_gap_eV": 4.0, "gap_is_direct": false, "least_direct_gap_eV": 4.15, "density_g_per_cm3": 1.89, "volume_Å3_per_atom": 8.3, "magnetic_order": "none", "covalent_groups_of_non_metals_per_formula_unit": {"C5H12N8O8": 1}, "dimensions_of_bonding": 0, "is_polar": false, "nearest_neighbours_Å": {"H–N": 1.02, "C–H": 1.09, "O–N": 1.23, "C–C": 1.54}, "neighbours": {"C1": "4 C at 1.54 Å", "C2": "2 H at 1.09 Å (108° apart), 1 N at 1.45 Å and 1 C at 1.54 Å (N–C–C 115°)", "H1": "1 N at 1.02 Å, facing 1 O at 2.04 Å (N–H···O 131°)", "H2 and H3": "1 C at 1.09 Å", "O1 and O2": "1 N at 1.23 to 1.24 Å", "N1": "1 H at 1.02 Å, 1 N at 1.33 Å and 1 C at 1.45 Å (N–N–C 123°)", "N2": "2 O at 1.23 and 1.24 Å and 1 N at 1.33 Å"}, "lowest_mixture_of_other_formulas": [{"formula": "NH4HCO3", "space_group": "Pccn", "share_of_atoms": 0.606, "formation_energy_eV_per_atom": -0.965, "structure_is_from": "the Materials Project"}, {"formula": "C3H3O3N3", "space_group": "C2/c", "share_of_atoms": 0.242, "formation_energy_eV_per_atom": -0.711, "structure_is_from": "the Materials Project"}, {"formula": "N2", "space_group": "P4_2/mnm", "share_of_atoms": 0.121, "formation_energy_eV_per_atom": -0.047, "structure_is_from": "the Materials Project"}, {"formula": "C", "share_of_atoms": 0.03}], "energy_above_that_mixture_meV_per_atom": 570}, "measured": ["Measured at an unlisted temperature: a = 9.654 Å and c = 6.328 Å (Joo and Shreeve, Chemical communications (Cambridge, England), 2009; COD 7105119). The relaxed volume is 7.1% smaller. In the measured cell, the relaxed fractional coordinates put every atom but H within 0.06 Å of its measured place, and every H within 0.22 Å. A measured place of H is often rough, above all where it was found with X-rays, which hardly see H and put it too near the atom that it is bonded to.", "Measured: volume 8.94 Å³/atom (293 K, diffraction)."], "notes_on_the_results": {"notes": ["DFT reaches this structure both by itself and after a learned potential has taken the relaxation's first steps. No distortion of lower symmetry was looked for, except any that an order of spins or orbitals brings, so the crystal may be unstable against one.", "Its volume ends 7% smaller than in the measured structure from which it began. The calculation leaves out thermal and zero-point expansion.", "The strongest bonds, judged by their lengths, form separate C₅H₁₂O₈N₈ groups, and the shortest contact between those is H–O at 2.20 Å. Between atoms other than H it is O–N at 2.91 Å.", "The relaxed crystal is itself among the listed phases, and the Materials Project or the COD lists a sample in its space group.", "No moments survive from a start with parallel spins.", "The band gap is indirect, from the zone-boundary point k = (0.5, 0.5, 0.5) to a point near k = (0, 0, 0.52). The least direct gap lies at a point near k = (0.22, 0.22, 0.47). Here k is in the reciprocal axes of the conventional cell."]}, "run_times": {"relaxation_and_ground_state": ["The learned potential PET-MAD, first guess at the structure, which DFT may not use (33 atoms): 19 s on 4 vCPUs (AMD EPYC).", "r²SCAN+rVV10 single point, 2 runs (33 atoms, 32 k-points, spin-polarised): 4 to 6 s each on 16 vCPUs (AMD EPYC).", "r²SCAN+rVV10 relaxation, 4 runs (33 atoms): from 7 s (24 k-points, 6 steps) to 30 s (24 k-points, 9 steps) on 16 vCPUs, summing to 68 s.", "r²SCAN+rVV10 single point with band energies, 3 runs (33 atoms, 32 k-points): from 6 s (bands at 46 k-points) to 10 s (bands at 15 k-points) on 16 vCPUs (AMD EPYC), summing to 23 s.", "Together these used 28 vCPU-minutes."]}}